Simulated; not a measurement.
{"molecule": "NHF2", "what": "The cross section and rate for the ionisation of difluoroamine by electrons, with its polarisability, in the gas", "formula": "HF2N", "about": "Each species is calculated as one molecule in vacuum, in its lowest form found. Molecules are chosen to fill series, and some have never been made.", "series": ["The ions of MHF2, in the gas", "The ions of NF2X, in the gas", "The ions of NHX2, in the gas", "The ions of NH₃₋ₙFₙ, in the gas", "The ions of NHFₙ, in the gas"], "method": {"structure": "The lowest form found of the neutral, a singlet, from starts that the learned potential OrbMol-v2 proposed. It was relaxed in ωB97X-D3(BJ), in PySCF.", "cross_section": "The binary-encounter-Bethe (BEB) model of Kim and Rudd (Phys. Rev. A 50, 3954), a formula with no fitted constant, on the binding and kinetic energies of Hartree–Fock orbitals from PySCF 2.15.1. Those are in def2-TZVP. The level with the largest share (99%) of the orbital that ωB97X-D3(BJ)'s ion lacks is moved to ωB97M-V's vertical ionisation energy, as is any that lies above that, and the others keep Hartree–Fock's energies, which are often too deep. The rates depend strongly on those levels, so they're rougher than the peak. It's the total over all the ions that a collision gives, but leaves out excitation followed by autoionisation. Orbitals of like energies are listed together.", "on_G₀W₀'s_levels": "The same sum, on ωB97X-D3(BJ)'s orbitals in that basis, with their binding energies from PySCF's G₀W₀ (density-fitted, by analytic continuation), and with no level moved. Each estimates a band of the photoelectron spectrum, without spin–orbit coupling, though beyond about 20 eV a real band often breaks up into satellites. Levels that DFT puts deeper than 40 eV only keep DFT's energies, and are marked so. A level's make-up is Löwdin's, in the free atoms' orbitals.", "dipole_and_polarisability": "ωB97M-V without its VV10 term, in PySCF, with all electrons in x2c-TZVPPall and diffuse functions. The polarisability is the electronic part alone, from the dipole in small static fields."}, "checks_against_measurements": ["On 13 measured peak cross sections of main-group molecules (etchants, CO2 and halides of Si, Ga, Ge and Sn), BEB on Hartree–Fock's levels is off by a mean of 1.54 Å² (20.6%), and it misses the limits that were set beforehand (20% in values, 50% in their differences, and 85% of those with the right sign). Its mean signed error is -9.8%, and its largest is 3.71 Å². Its differences between related molecules are 38% off, and 10 of the 11 that are clearly not zero have the right sign. On those 13, BEB on G₀W₀'s levels is off by 22.7%, and misses the limits too. On 7 more (alcohols, oxides of nitrogen and C2H2), which are too few to judge, the two are off by 12.5% and 20.6%, or 16.1% and 19.5% with a rough value for SiMe4.", "The rates, and the cross sections away from the peak, aren't checked.", "On 240 measured photoelectron bands up to 20 eV, of 50 small closed-shell molecules with no metal (matched in order), G₀W₀ is off by a mean of 0.24 eV (1.6%) and at most 1.0 eV, which passes the limit of 3% that was set beforehand. On 58 measured first bands of closed shells, many with heavy atoms, G₀W₀ is off by a mean of 0.15 eV (1.3%) and at most 0.5 eV, which passes the limit of 3% that was set beforehand. Radicals' aren't checked.", "On 16 measured polarisabilities (of hydrides, halides, three metallocenes and OsO4), ωB97M-V is off by a mean of 0.31 Å³ (3.6%), which passes the limit of 6% that was set beforehand, as do its trends. Its mean signed error is -2.2%, and its largest is 0.93 Å³. Its differences between related molecules are 11% off, and 23 of the 23 that are clearly not zero have the right sign."], "vertical_ionisation_energy_eV": {"ωB97M-V": 12.23, "PBE0-D3(BJ)": 12.11, "r²SCAN-D4": 11.85, "B2GP-PLYP-D3(BJ)": 12.28, "CCSD(T)": 12.31}, "Hartree–Fock_orbitals_[binding_eV,kinetic_eV,electrons]": [[13.8, 72.8, 2, "moved to the ionisation energy"], [17.4, 80.2, 2], [17.6, 93.0, 2], [18.7, 89.5, 2], [20.9, 75.0, 4], [22.2, 62.1, 2], [30.7, 75.4, 2], [43.8, 106.6, 2], [46.2, 91.7, 2], [429.3, 602.5, 2], [716.9, 1013.5, 4]], "BEB_cross_section_Å²": {"15 eV": 0.135, "20 eV": 0.475, "30 eV": 1.62, "50 eV": 3.03, "70 eV": 3.67, "100 eV": 4.0, "200 eV": 3.71, "500 eV": 2.47, "1000 eV": 1.58}, "its_peak": {"eV": 116, "Å²": 4.02}, "BEB_rate_coefficient_for_Maxwellian_electrons_m³_per_s": {"kT = 2 eV": {"value": 1.8e-17, "with_the_methods'_highest_and_lowest_ionisation_energies": [1.7e-17, 2.2e-17]}, "kT = 3 eV": {"value": 2.1e-16, "with_the_methods'_highest_and_lowest_ionisation_energies": [2.1e-16, 2.5e-16]}, "kT = 5 eV": {"value": 2.1e-15, "with_the_methods'_highest_and_lowest_ionisation_energies": [2e-15, 2.2e-15]}, "kT = 10 eV": {"value": 1.6e-14, "with_the_methods'_highest_and_lowest_ionisation_energies": [1.6e-14, 1.6e-14]}}, "on_G₀W₀'s_levels": {"G₀W₀_levels_[binding_eV,kinetic_eV,electrons,make-up]": [[12.4, 76.6, 2, "46% N 2p, 40% F 2p"], [15.6, 94.6, 2, "100% F 2p"], [15.9, 85.0, 2, "85% F 2p"], [16.3, 89.9, 2, "100% F 2p"], [18.4, 69.3, 2, "68% F 2p, 27% N 2p"], [19.8, 79.7, 2, "70% F 2p, 22% N 2p"], [20.5, 60.5, 2, "46% F 2p, 38% N 2p"], [27.5, 79.6, 2, "38% N 2s, 23% F 2s"], [38.3, 107.0, 2, "86% F 2s"], [40.6, 89.7, 2, "67% F 2s"], [397.3, 601.7, 2, "100% N 1s", "DFT's"], [675.0, 1012.9, 4, "100% F 1s", "DFT's"]], "BEB_cross_section_Å²": {"15 eV": 0.118, "20 eV": 0.647, "30 eV": 2.01, "50 eV": 3.56, "70 eV": 4.23, "100 eV": 4.55, "200 eV": 4.17, "500 eV": 2.75, "1000 eV": 1.75}, "its_peak": {"eV": 112, "Å²": 4.56}, "BEB_rate_coefficient_for_Maxwellian_electrons_m³_per_s": {"kT = 2 eV": 1.9e-17, "kT = 3 eV": 2.6e-16, "kT = 5 eV": 2.6e-15, "kT = 10 eV": 1.9e-14}, "agreement": "Its first level, at 12.40 eV, is 1% above ωB97M-V's vertical ionisation energy. Its peak is 13% above that on Hartree–Fock's levels, and its rate at kT = 3 eV is 19% above theirs."}, "in_ωB97M-V": {"dipole_moment_D": 1.92, "mean_polarisability_Å³": 2.45}, "atoms_in_ωB97X-D3(BJ)_Å": "N 0.000 0.000 0.000; H 0.884 -0.453 -0.261; F 0.414 1.319 0.108; F -0.116 -0.413 1.318", "run_times": ["ωB97X-D3(BJ) relaxations of a neutral species, with its vibrations, and its single points in four functionals and with spin–orbit coupling, and its ions at that structure, its Hartree–Fock orbitals and its dipole in small fields, in PySCF (4 atoms): 66 s on 4 vCPUs (AMD EPYC).", "ωB97X-D3(BJ) single points of a neutral and its cation, with the neutral's Hartree–Fock orbitals and G0W0 levels, in PySCF (4 atoms): 11 s on 4 vCPUs (Intel Xeon)."]}